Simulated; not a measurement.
{"step": "Si3H8* + Cl* → SiH3SiH2SiH2* + HCl*", "covered_by": "Cl*, 8 in the cell, or 6.9 a nm²", "face": "NiSi(111)", "about": "Part of a network of reactions for the thermal atomic layer deposition of NiSi on itself. The slab was cut from the crystal at rev-vdW-DF2's lattice (a = 5.156, b = 3.364, c = 5.600 Å), and is 8.2 Å thick, with its lowest 57% of atoms held and Ni and Si outermost. In rev-vdW-DF2 it had the lowest surface energy, by only 1 to 3%, of 39 endings of 9 low-index faces that aren't polar, each in its smallest cell, at chemical potentials midway between those of the film's equilibria with its two neighbouring solids. In rev-vdW-DF2's tests of this slab with Cl, CO and an adatom, a finer k-mesh than the energies' moved an energy of adsorption by up to 0.01 eV (0.8%), a wider cell (where the site was the same) by 0.009 eV (0.7%), and more held layers by 0.03 eV (2.3%), where the percentages are of those energies' mean size.", "method": "Plane-wave PAW DFT in our DFT code. rev-vdW-DF2 made the structures and vibrations, from starts that learned potentials proposed, and r²SCAN+rVV10, optB88-vdW and RPBE are single points on those structures. optB88-vdW is close kin to rev-vdW-DF2, so their agreement shows little. RPBE has no dispersion, so it binds large fragments too weakly, to the slab and to each other. A star marks what is adsorbed. Energies are electronic, with no zero-point energy unless they say so. PET-MAD ran with D3 dispersion. The slab is Ni42Si48, with its lowest 51 atoms held, in a cell of 1.16 nm² by 27.5 Å, with a dipole correction. Its k-mesh is 2×2 shifted for structures and 3×3 shifted for energies, which are extrapolated from a Gaussian smearing of 0.2 eV. Each energy had a search for lower electronic states. rev-vdW-DF2's also tested for a magnet, and the other methods have spin only where it found one. In a bond or a structure the slab's atoms are marked (s) and the layer's (l), and z is from the slab's highest atom under the layer alone. Atoms count as bonded within 1.22 times the sum of their covalent radii plus 0.1 Å, and hollows of different stacking aren't told apart. Wavenumbers are with the slab held still, so by the reduced mass the stretch of a bond to one of its atoms is too low, by up to about half where that atom is much the lighter. The layer is held still too, so the stretch of a heavy atom's bond to one of its light atoms can be several times too low. The layer's copies are spectators, and whatever the equation names is added to them. Every structure has that same count, which stay whole on the slab but are arranged anew, and its energy is taken against the layer alone, as its own search arranged it, which needn't be the lowest way. What is added can squeeze the spectators into the rest of a small cell, which can cost more than on a wide face at this coverage. Only a metal atom that is added, bare or in a complex, may bond to spectators, and not if one of its ligands is their like. Any other bond to one counts as another species, and so as another step. Whether such a layer would form, or last at a process's temperature, isn't tested here. Each reactant and product is at its lowest found, in a cell of its own with the whole layer. But Si3H8* was sought by landing the free molecule, so a lower form may lie behind a barrier. A path may pass through such a form, and the values still count from the given one.", "the_layer_alone_in_rev-vdW-DF2": {"copies_by_their_bonds": {"Cl to 1 Si": 6, "Cl to 1 Ni and 1 Si": 2}}, "search": "The learned potential PET-MAD began 18 scans and 40 guesses with the bonds half made, tried tops in 112 further arrangements of the spectators, and refined the lowest. DFT tried 2 of its lowest paths, and a lower one may exist. Moves between sites, of the spectators too, are taken to be faster than the step.", "known_errors": ["Against 15 barriers of small molecules on Ru, Rh, Ir and NiAl, derived from measurements (three are those of functionals that match molecular beams, one of them RPBE), the mean absolute error was 0.41 eV (46% of the mean size) in rev-vdW-DF2, 0.50 (55%) in r²SCAN+rVV10, 0.35 (39%) in optB88-vdW and 0.16 (18%) in RPBE. On average rev-vdW-DF2 put the 7 from the gas 0.56 eV (77%) too low, the 5 splittings on the surface 0.29 eV (31%) too low and the 3 recombinations 0.28 eV (22%) too high. In rev-vdW-DF2, 29 differences between them of over 0.2 eV (0.87 on average) were 58% off, and 86% had the right sign. So rev-vdW-DF2 missed our pass mark (0.2 eV and 25%, with differences under 50% off and 85% right in sign). RPBE met it. Trends between faces are barely tested. No measured case had a halogen, a precursor or a large ligand, or was on Mo or a silicide.", "That check is of clean faces. Among spectators only two values were checked, water's binding among O on Ru and CO's barrier to burning among O on Rh (with 0.44 of a layer, against the measured 0.5), and the mean absolute error was 0.18 eV (20% of the mean size) in rev-vdW-DF2, 0.33 (37%) in r²SCAN+rVV10, 0.18 (21%) in optB88-vdW and 0.27 (30%) in RPBE. These are too few for a pass.", "A lower arrangement may exist. A fragment that is no step's reactant has seldom had such a start.", "Of 161 random states and tops on covered faces, a search twice as long from another seed found one lower by over 0.1 eV for 29 (18%), by 1.12 eV at most, and only a higher one for 25. It found one for 1 of the 2 that had none.", "In 14 random cases with no spin in the narrower cells, VASP's r²SCAN+rVV10 gave the saddles' heights over their two ends within 0.008 eV of this program's on average (1.0% of their mean size), and 0.04 eV at worst."], "outcome": "The top is a saddle that was converged on DFT's forces, with a negative curvature along its mode. DFT relaxations from its two sides gave the structures before and after it. Those could stop at 0.05 eV/Å, so either may be a shelf and no true minimum.", "top_above_the_reactants_eV": {"covered": {"rev-vdW-DF2": 1.17, "r²SCAN+rVV10": 1.11, "optB88-vdW": 1.43, "RPBE": 1.39, "range": "0.32 eV, 25% of their mean size (0.32 eV without RPBE)"}, "clean": {"rev-vdW-DF2": 1.23, "r²SCAN+rVV10": 1.3, "optB88-vdW": 1.38, "RPBE": 1.37}}, "top_above_the_products_eV": {"covered": {"rev-vdW-DF2": 0.9, "r²SCAN+rVV10": 0.76, "optB88-vdW": 1.11, "RPBE": 1.27, "range": "0.51 eV, 50% of their mean size (0.35 eV without RPBE)"}, "clean": {"rev-vdW-DF2": 0.57, "r²SCAN+rVV10": 0.61, "optB88-vdW": 0.6, "RPBE": 0.68}}, "reaction_energy_eV": {"covered": {"rev-vdW-DF2": 0.27, "r²SCAN+rVV10": 0.35, "optB88-vdW": 0.32, "RPBE": 0.12, "range": "0.23 eV, 87% of their mean size (0.08 eV without RPBE)", "signs": "agree"}, "clean": {"rev-vdW-DF2": 0.66, "r²SCAN+rVV10": 0.69, "optB88-vdW": 0.78, "RPBE": 0.69}}, "rise_of_the_top_from_the_clean_face_eV": {"rev-vdW-DF2": 0.81, "r²SCAN+rVV10": 0.7, "optB88-vdW": 0.95, "RPBE": 1.44, "range": "0.74 eV, 76% of their mean size (0.25 eV without RPBE)", "signs": "agree"}, "rates": {"about": "By transition-state theory, at kT/h over the highest in free energy of the top and the two sides, with no tunnelling, diffusion or count of equivalent paths. Where two fragments meet, a constant is per site, and is to be multiplied by both coverages. The adsorbate's atoms vibrate harmonically on a rigid slab, with imaginary modes and those under 50 cm⁻¹ raised to that, which understates the entropy of what is loosely bound. They leave out the layer's own vibrations and the entropy of its arrangements.", "°C": [200, 300, 400], "forward": {"rev-vdW-DF2_zero_point_change_to_the_top_eV": -0.13, "rev-vdW-DF2_prefactor_over_the_top_at_300_°C_per_s": "2.0e+12", "log10_rate_constant_per_s": {"rev-vdW-DF2": [1.2, 3.2, 4.6], "r²SCAN+rVV10": [1.8, 3.7, 5.0], "optB88-vdW": [-1.6, 0.9, 2.6], "RPBE": [-1.2, 1.2, 2.9], "range": [3.4, 2.8, 2.4], "range_without_RPBE": [3.4, 2.8, 2.4]}}, "backward": {"rev-vdW-DF2_zero_point_change_to_the_top_eV": -0.08, "rev-vdW-DF2_prefactor_over_the_top_at_300_°C_per_s": "1.7e+11", "log10_rate_constant_per_s": {"rev-vdW-DF2": [2.5, 4.0, 5.1], "r²SCAN+rVV10": [3.9, 5.2, 6.1], "optB88-vdW": [0.3, 2.1, 3.5], "RPBE": [-1.5, 0.7, 2.3], "range": [5.4, 4.5, 3.8], "range_without_RPBE": [3.6, 3.1, 2.6]}}}, "in_rev-vdW-DF2": {"apart": {"Si3H8*": "Si to 1 Ni; H to 1 Ni", "Cl*": "Cl to 1 Si", "HCl*": "it lies clear of the slab", "SiH3SiH2SiH2*": "Si to 1 Ni and 1 Si; H to 1 Si"}, "along_the_path": {"before": {"eV_against_the_top_on_the_structures_mesh": -0.78, "parting_Si8–H9_Å": 1.66, "forming_H9–Cl12_Å": 2.69, "bonded": "Si to 2 Ni and 1 Si; H to 1 Ni (×2); H to 1 Si; Cl to 1 Si"}, "top": {"eV_against_the_top_on_the_structures_mesh": 0.0, "parting_Si8–H9_Å": 1.96, "forming_H9–Cl12_Å": 1.57, "bonded": "Si to 2 Ni and 1 Si; H to 1 Si; H to 1 Ni; Cl to 1 Si"}, "after": {"eV_against_the_top_on_the_structures_mesh": -0.68, "parting_Si8–H9_Å": 5.16, "forming_H9–Cl12_Å": 1.3, "bonded": "Si to 2 Ni and 1 Si; H to 1 Si; H to 1 Ni"}}, "at_the_top": {"bonds_to_the_slab_Å": {"Si8–Ni(s)": [2.23, 2.41], "Si8–Si(s)": [2.53], "H10–Si(s)": [1.7], "H11–Ni(s)": [1.6], "Cl12–Si(s)": [2.64]}, "own_bonds_Å": {"Si1–H2": 1.49, "Si1–H3": 1.49, "Si1–H4": 1.5, "Si1–Si5": 2.35, "Si5–H6": 1.49, "Si5–H7": 1.5, "Si5–Si8": 2.37, "Si8–H10": 1.68, "Si8–H11": 1.64, "H9–Cl12": 1.57}, "bader_charge_e": -0.19, "bader_charges_e": {"Si1": 2.08, "Si5": 1.44, "Si8": 0.9, "Cl12": -0.44}, "work_function_eV": {"the_layer_alone": 5.57, "with_it": 5.06}, "wavenumbers_cm-1": "763i 43 55 82 107 113 118 143 174 208 228 279 344 395 461 482 492 508 655 680 744 758 834 880 883 913 916 1100 1318 1451 1496 2137 2147 2155 2180 2194", "to_the_nearest_spectators_Å": ["Cl12–Cl(l) 3.04", "Si8–Cl(l) 3.08", "Cl12–Cl(l) 3.25"], "structure_Å": "Si1 0.00 0.00 5.05; H2 -1.45 0.19 4.75; H3 0.75 1.27 4.85; H4 0.15 -0.45 6.47; Si5 0.93 -1.73 3.76; H6 2.40 -1.85 4.02; H7 0.28 -3.04 4.06; Si8 0.75 -1.50 1.41; H9 1.14 0.42 1.43; H10 2.38 -1.60 1.04; H11 0.47 -3.05 0.95; Cl12 2.36 1.10 2.15; Ni(s) -0.09 -2.69 -0.51; Si(s) 2.26 -1.14 -0.58; Ni(s) 0.32 -0.07 -0.25; Si(s) 2.31 1.43 -0.47; Cl(l) 5.18 2.22 2.04; Cl(l) -2.22 -0.99 2.05; Cl(l) -0.63 2.37 2.07"}}, "notes": ["Si3H8* is bound differently on the clean face (no bond to the slab), so the two faces' values are of unlike states."], "doubts": ["Some of these results are doubtful; see the notes after them."], "notes_on_the_results": {"doubts": ["In rev-vdW-DF2 1 of 6 starts of Si3H8* didn't stay as they were. The lowest of those became SiH3SiH2SiH2* + H*, 0.70 eV above the given state, which may be short-lived.", "In rev-vdW-DF2 3 of 5 starts of Si3H8* on the clean face didn't stay as they were. The lowest of those became SiH3SiH2SiH2* + H*, 0.87 eV below the given state, which may be short-lived.", "The top, with the layer, moves an atom of the slab by about 1.1 Å, so it doesn't simply lie on the face as that was cut."]}, "run_times": ["a search for a fragment's layers with the learned potential PET-MAD (106 atoms): 2,197 s on 16 vCPUs (AMD EPYC).", "anneals by molecular dynamics, and relaxations with a learned potential, and not DFT (98 atoms): 112 s on one shared H100.", "relaxations with a learned potential, and not DFT (98 atoms): 1 s on one shared H100.", "rev-vdW-DF2 relaxation of a slab in our DFT code, 5 runs (98 atoms): 70 to 109 s each on 16 vCPUs (AMD EPYC, Intel Xeon).", "rev-vdW-DF2 single point on a slab in our DFT code, with a search for lower electronic states, 4 runs (98 to 110 atoms): 77 to 470 s each on 16 vCPUs (AMD EPYC, Intel Xeon).", "a search for a fragment's poses with the learned potential PET-MAD (101 atoms): 1,032 s on 16 vCPUs (AMD EPYC).", "a search for a step's saddles with the learned potential PET-MAD, 2 runs (102 to 110 atoms): 3,016 to 4,391 s each on 16 vCPUs (AMD EPYC).", "a search for a fragment's poses among spectators with the learned potential PET-MAD (109 atoms): 957 s on 16 vCPUs (AMD EPYC).", "rev-vdW-DF2 search for a saddle and its ends in our DFT code, with the learned potential PET-MAD choosing the steps (110 atoms): 675 s on 16 vCPUs (AMD EPYC).", "r²SCAN+rVV10 single point on a slab in our DFT code, with a search for lower electronic states, 2 runs (98 to 110 atoms): 129 to 150 s each on 16 vCPUs (AMD EPYC).", "optB88-vdW single point on a slab in our DFT code, with a search for lower electronic states, 2 runs (98 to 110 atoms): 130 to 192 s each on 16 vCPUs (Intel Xeon).", "RPBE single point on a slab in our DFT code, with a search for lower electronic states, 2 runs (98 to 110 atoms): 84 to 135 s each on 16 vCPUs (Intel Xeon).", "rev-vdW-DF2 force constants of an adsorbate by finite differences in our DFT code, 2 runs (110 atoms): 603 to 1,772 s each on 16 vCPUs (AMD EPYC, Intel Xeon)."]}